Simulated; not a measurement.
{"formula": "V2Fe4Al3", "space_group": "P-3m1", "property": "magnetic moments under pressure", "method": {"name": "r²SCAN, from cells of slightly less and more volume with the shape and atoms relaxed, at 0 K", "program": "dft", "known_error": "In our tests of r²SCAN on three strongly magnetic metals, the net moment's fall with pressure was within 12% of the measured one in two of them, but three times too small in YFe₂, and in 29 crystals whose d ln m/d ln V was 1 or more, another meta-GGA found no magnetic order in half, and typically differed by a factor of two in the rest."}, "notes": ["The remaining notes are on the crystal's structure and ground state.", "r²SCAN puts the magnetic metals Cr, Fe and Co too low in energy beside many of their compounds, so one that has been made can seem unstable, most of all where that element is among its competing phases.", "r²SCAN can give a metal moments that are too large, or that the real one lacks, and can choose the wrong order."], "caution": "The crystal's structure or ground state is in some doubt; see the notes after the results.", "structure": {"cell": {"a": 4.114, "c": 7.59}, "sites": [["V", "2d", "1/3", "2/3", 0.2112], ["Fe", "2c", 0, 0, 0.339], ["Fe", "2d", "1/3", "2/3", 0.8932], ["Al", "1a", 0, 0, 0], ["Al", "2d", "1/3", "2/3", 0.5707]], "relaxed_in": "r²SCAN", "starting_structure": "a calculated one from the Alexandria database"}, "values": {"log_moment_slope_with_log_volume": 2.54, "hydrostatic_bulk_modulus_GPa": 144}, "ground_state": {"method": "r²SCAN", "program": "dft", "energy_above_hull_meV_per_atom": 35, "magnetic_order": "antiferromagnetic"}, "notes_on_the_results": {"notes": ["With 2% less and more volume (steps of 0.02 in ln V), and the shape and atoms relaxed, in the same magnetic order, the pressure changes by +2.99 and −2.76 GPa, which is a bulk modulus of 144 GPa. Each 1% of volume changes a by 0.33% and c by 0.33%.", "The integral of the spin density's size, which is 1.02 μB per atom, changes by −5.21% when squeezed and by +4.94% when stretched, so d ln m/d ln V is 2.54.", "The remaining notes are on the crystal's structure and ground state.", "In its magnetic order, a distortion strains the crystal by up to 1.0% and shifts atoms by up to 0.01 Å, which is averaged out in the structure that is given."]}, "run_times": {"this_property": ["r²SCAN relaxation in a fixed cell, 9 runs (18 atoms, 384 k-points, spin-polarised): from 28 s (2 steps) to 1.8 min (4 steps) on 16 vCPUs, summing to 8.2 min."]}}